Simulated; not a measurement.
{"formula": "Mg2Ni", "space_group": "I4/mcm", "property": "Bader charges", "method": {"name": "r²SCAN, with Bader's analysis of the density", "program": "our DFT code", "known_error": "In our tests on over 100 crystals, our DFT code's and VASP's mean charges of an element differed by 0.01 e in the median, and by about 0.3 e at most, in perchlorates, where our DFT code's match a calculation with all the electrons."}, "notes": ["A Bader charge is not an oxidation state: in a salt it's usually smaller, and in an alloy it also counts how the atoms share the space.", "Our own script averages the atoms' charges, and gives any maximum of the density on a bond between two like atoms of a non-metal or metalloid to those atoms.", "Electrons between the atoms, as in an electride, count as an atom's unless the density has a maximum there."], "structure": {"cell": {"a": 6.174, "c": 5.288}, "sites": [["Mg", "8h", 0.1763, 0.6763, 0], ["Ni", "4a", 0, 0, 0.25]], "relaxed_in": "r²SCAN", "starting_structure": "a calculated one from the Alexandria database"}, "values": {"mean_charges_e": {"Mg": 1.39, "Ni": -2.78}, "mean_basin_volumes_Å3": {"Mg": 8.0, "Ni": 34.4}}, "ground_state": {"method": "r²SCAN", "program": "our DFT code", "energy_above_hull_meV_per_atom": 0, "magnetic_order": "none"}, "run_times": {"this_property": ["Our DFT code, r²SCAN single point with Bader charges (6 atoms, 864 k-points): 15 s on 4 vCPUs (AMD EPYC)."]}}